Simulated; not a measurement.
{"formula": "CaPt2Ga2", "space_group": "P4/nmm", "property": "orbital make-up of the electronic states", "method": {"name": "r²SCAN, with Löwdin's projections of the states", "program": "our DFT code", "known_error": "In our tests on 61 crystals, our DFT code and VASP agreed within 0.05 eV on a centre and 1 point on a share nine times in ten, but another choice of orbitals often changes a share by 10 to 60% of itself, and typically moves a centre by 0.1 eV, or by 0.3 for an early metal's d and 0.7 for a metal's p."}, "notes": ["Our DFT code projects the states on free atoms' orbitals, made orthogonal by Löwdin's method, and our own script averages over energy, so counts and shares are approximate.", "A shell's centre is the mean energy of the middle 80% of its filled states, over all its element's atoms, and its marks are the means around their 10% and 90% points. Its count includes its share of the bonds, so a formally empty shell has one too.", "Energies are from the Fermi level, and states are counted down to −12 eV, or −17 for Ga 4s and Ga 4p. A shell may have gaps between its marks, so its centre is a mean and needn't be a level. Weight in a distant band can pull a mark far out, and the centre too.", "Densities of states are of both spins, and are converged to about 5%, except beside narrow peaks and in dips. Those at the Fermi level are averaged over about 0.1 eV, so beside a steep edge they take in its tail.", "The rest of the states lies in shells that aren't named, such as most elements' outer s, or in no orbital, as between the atoms. Most metals' empty p shells aren't projected on, so their neighbours' counts and shares take in part of that weight.", "The empty d shell of Ca is projected on for the shares, and not for the counts.", "The d shell of Ca is wide enough to take in part of the neighbours' states, so its weight at the Fermi level can be too high.", "These states are calculated without spin–orbit coupling, which would split Pt 5d."], "structure": {"origin_choice": 2, "cell": {"a": 4.143, "c": 10.811}, "sites": [["Ca", "2c", 0.25, 0.25, 0.2498], ["Pt", "2a", 0.75, 0.25, 0], ["Pt", "2c", 0.25, 0.25, 0.6364], ["Ga", "2b", 0.75, 0.25, 0.5], ["Ga", "2c", 0.25, 0.25, 0.8665]], "relaxed_in": "r²SCAN", "starting_structure": "a calculated one from the Open Quantum Materials Database"}, "values": {"filled_shells": {"Pt 5d": {"electrons_per_atom": 9.1, "centre_eV": -3.74, "lower_mark_eV": -5.5, "upper_mark_eV": -2.2}, "Ga 4s": {"electrons_per_atom": 1.3, "centre_eV": -6.89, "lower_mark_eV": -9.5, "upper_mark_eV": -1.5}, "Ga 4p": {"electrons_per_atom": 2.3, "centre_eV": -3.63, "lower_mark_eV": -7.1, "upper_mark_eV": -0.5}}, "states_at_the_fermi_level_per_eV_per_atom": 0.43, "mean_states_per_eV_per_atom_in_ranges_from_the_fermi_level": {"−1.5 to 0 eV": 0.34, "−0.3 to 0 eV": 0.38, "0 to 0.3 eV": 0.43, "0 to 1.5 eV": 0.43}, "shares_at_the_fermi_level_percent": {"Ga 4p": 44, "Pt 5d": 22, "Ca 3d": 17, "Ga 4s": 6, "the rest": 10}, "states_at_the_fermi_level_per_eV_per_atom_of_its_element": {"Ca 3d": 0.37, "Pt 5d": 0.24, "Ga 4s": 0.068, "Ga 4p": 0.47}}, "ground_state": {"method": "r²SCAN", "program": "our DFT code", "energy_above_hull_meV_per_atom": 0, "magnetic_order": "none"}, "notes_on_the_results": {"notes": ["Within 1.5 eV of the Fermi level the density of states, per eV and atom and averaged over about 0.1 eV, is highest (0.47) at +0.50 eV. Within 1.5 eV of the Fermi level it is lowest (0.26) at the lower end of that range."]}, "run_times": {"this_property": ["Our DFT code, r²SCAN single point with density of states, 2 runs (10 atoms, 324 k-points, 1,536-point k-mesh for the density of states): 18 s each on 16 vCPUs (AMD EPYC).", "Of these, the runs added for the analysis of the shells (methods run: r²SCAN) used 4.8 vCPU-minutes.", "Of these, the runs added for the analysis of the Fermi level (methods run: r²SCAN) used 4.8 vCPU-minutes.", "A calculation may also rest on runs that weren't added for it."]}}